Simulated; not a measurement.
{"formula": "Zr3NiBi", "space_group": "P2_1/m", "property": "relaxed structure and formation energy", "method": {"name": "r²SCAN", "program": "our DFT code", "known_error": "On compounds other than oxides and halides in our tests, it missed measured formation enthalpies by 0.06 eV per atom and volumes by 1.6% on average. Its competing phases and elements may have used any of our builds. Put on one zero, their energies agreed within 0.13 meV per atom in nine of ten, but about one magnetic run in fifty ended in another state."}, "notes": ["A learned potential took the relaxation's first steps, and DFT finished it. No distortion of lower symmetry was looked for, except any that an order of spins or orbitals brings, so the crystal may be unstable against one.", "The values with spin–orbit coupling rest on a further run, with no atom moved. All the others leave it out. In our tests on six compounds, our DFT code and VASP differed by 0.01 eV per atom on average in the coupling's effect on the formation energy.", "The hull is built from a list of measured and predicted phases of these elements, in the same method. Most of those were relaxed by a learned potential and then loosely by DFT, which in a few left the potential's cell as it was.", "In our tests the cohesive energies of 22 transition metals missed by 0.4 eV per atom on average, and a compound carries its elements' errors in proportion.", "Without spin–orbit coupling, which lowers free atoms of Tl, Pb, Bi and Po, the cohesive energy is too high.", "The states at the Fermi level are averaged over about 0.1 eV.", "A label such as Zr1 counts that element's sites, in the structure's order.", "The formation energy is relative to ω-Zr (lower in r²SCAN than its usual form), ferromagnetic fcc Ni and rhombohedral Bi.", "Our list of phases has no other structure of this formula, so none was compared."], "values": {"formation_energy_eV_per_atom": -0.406, "energy_above_hull_meV_per_atom": 54, "cohesive_energy_eV_per_atom": 5.21, "band_gap_eV": 0.0, "states_at_fermi_level_per_eV_per_atom": 0.6, "unenhanced_sommerfeld_coefficient_mJ_per_K2_per_mol_of_atoms": 1.42, "density_g_per_cm3": 8.44, "volume_Å3_per_atom": 21.31, "magnetic_order": "none", "formation_energy_with_spin_orbit_eV_per_atom": -0.388, "band_gap_with_spin_orbit_eV": 0.0, "states_at_fermi_level_with_spin_orbit_per_eV_per_atom": 0.61, "dimensions_of_bonding": 3, "is_polar": false, "nearest_neighbours_Å": {"Ni–Ni": 2.37, "Zr–Ni": 2.41, "Zr–Bi": 3.0}, "neighbours": {"Zr1": "3 Ni (1 at 2.70 and 2 at 2.94 Å), 3 Bi (2 at 3.04 and 1 at 3.19 Å) and 8 Zr at 3.17 to 3.87 Å", "Zr2": "1 Ni at 2.41 Å, 3 Bi (2 at 3.00 and 1 at 3.13 Å) and 7 Zr (6 at 3.16 to 3.23 and 1 at 3.64 Å)", "Zr3": "3 Ni (1 at 2.70 and 2 at 2.73 Å), 3 Bi (1 at 3.05 and 2 at 3.15 Å) and 6 Zr at 3.23 to 3.69 Å", "Ni": "2 Ni at 2.37 Å and 7 Zr at 2.41 to 2.94 Å", "Bi": "9 Zr at 3.00 to 3.19 Å"}, "lowest_mixture_of_other_formulas": [{"formula": "Zr6NiBi2", "space_group": "P-62m", "share_of_atoms": 0.514, "formation_energy_eV_per_atom": -0.439, "structure_is_from": "the Materials Project"}, {"formula": "Zr5NiBi3", "space_group": "P6_3/mcm", "share_of_atoms": 0.257, "formation_energy_eV_per_atom": -0.507, "structure_is_by_analogy": true}, {"formula": "ZrNi", "space_group": "Cmcm", "share_of_atoms": 0.229, "formation_energy_eV_per_atom": -0.456, "structure_is_from": "the Materials Project"}], "energy_above_that_mixture_meV_per_atom": 54}, "structure": {"cell": {"a": 7.591, "b": 4.029, "c": 7.796, "beta": 116.66}, "sites": [["Zr", "2e", 0.0388, 0.25, 0.2173], ["Zr", "2e", 0.3207, 0.25, 0.9095], ["Zr", "2e", 0.6782, 0.25, 0.4136], ["Ni", "2e", 0.076, 0.25, 0.5778], ["Bi", "2e", 0.671, 0.25, 0.8022]], "relaxed_in": "r²SCAN", "before_relaxation": {"source": "a calculated one from the Alexandria database", "space_group": "P2_1/m", "cell": {"a": 7.622, "b": 4.03, "c": 7.863, "beta": 116.4}, "sites": [["Zr", "2e", 0.0352, 0.25, 0.2162], ["Zr", "2e", 0.3225, 0.25, 0.9126], ["Zr", "2e", 0.6774, 0.25, 0.4125], ["Ni", "2e", 0.0756, 0.25, 0.5792], ["Bi", "2e", 0.6716, 0.25, 0.8007]]}}, "notes_on_the_results": {"notes": ["No lower state came from starting with parallel or opposed spins."]}, "run_times": {"relaxation_and_ground_state": ["The learned potential PET-OMat, first guess at the structure, which DFT may not use (10 atoms): 7 s on 4 vCPUs (Intel Xeon).", "Our DFT code, r²SCAN single point, 4 runs (10 atoms): from 12 s (144 k-points, light settings) to 20 s (48 k-points, spin-polarised) on 4 vCPUs (AMD EPYC), summing to 63 s.", "Our DFT code, r²SCAN single point, 9 runs: from 9 s (10 atoms, 144 k-points, spin-polarised, light settings) to 32 s (20 atoms, 72 k-points, spin-polarised, light settings) on 16 vCPUs (AMD EPYC), summing to 2.5 min.", "Our DFT code, r²SCAN relaxation (10 atoms, 180 k-points, 8 steps): 17 s on 16 vCPUs (AMD EPYC).", "Our DFT code, r²SCAN single point with band energies (10 atoms, 200 k-points, bands at 302 k-points): 14 s on 16 vCPUs (AMD EPYC).", "Our DFT code, r²SCAN single point with density of states (10 atoms, 96 k-points, 768-point k-mesh for the density of states): 15 s on 16 vCPUs (AMD EPYC).", "Our DFT code, r²SCAN+SOC single point with density of states (10 atoms, 96 k-points, 768-point k-mesh for the density of states): 46 s on 16 vCPUs (AMD EPYC).", "Together these used 69 vCPU-minutes."]}}